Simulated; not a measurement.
{"material": "Pt(111) on SnO₂(110) (rutile structure)", "family": "metal films on oxides and halides", "design": {"metal": "Pt(111)", "substrate": "SnO2(110)"}, "interface": "Pt(111) on SnO₂(110) (rutile structure)", "metal_structure": "fcc", "model": "A clean film on a clean face, at 0 K. It is strained to a common cell with at least six of its atoms to a layer, and never to a smaller one or a multiple of that, even where the two lattices match, so it usually meets the face at many different sites. The work of adhesion is the work to part them, or twice the metal's surface energy if that is less. The contact angle follows from it by the Young–Dupré equation.", "method": "r²SCAN+rVV10 with PAW at 450 eV, in the DFT code. The learned potential PET-MAD searched for the face's reconstruction and the film's placing, and DFT relaxed the lowest that it found, with the ceramic's lower half held and the film's outer layers rigid. There is no dipole correction. Each material's crystal and surface energy, and an insulator's band edges, were calculated once beforehand, and aren't among this design's timed runs.", "check_against_measurements": {"summary": "The work of adhesion was compared with published wetting, mostly read at second hand (Harding 1970, Ogino 1973, Li 1992, Gladkikh 2015, and others). Nearly all is of liquid drops, whose works were divided by 0.78, the median ratio of the liquids' measured tensions to the calculated surface energies. On 46 pairs, changes were 0.73 J/m² off, against 0.84 for predicting none, but changes of substrate alone were no better than predicting none, and Fe, Co and Ni on silica came out about 1 J/m² too low. So the least change is supported only for a change of metal. A single contact angle, fitted to all pairs, does better, at 0.60. Pairs that reacted in the laboratory were left out, though some are allowed here, such as Ti on MgO. The angle was not scored, and the height and the barrier are unchecked. Three pairs that were found later, on Y₂O₃ and BaTiO₃, were missed by 0.4 to 0.6 J/m², and leave those figures nearly as they are. Only 16 of the listed crystals were compared, so the rest are unchecked, as are films of Sb, Bi and compounds.", "properties": {"work of adhesion": {"bar": "missed, with an error in a change of 0.73 J/m² where at most 0.45 was allowed, and 73% of signs right where 80% were needed", "least_change_taken_as_resolved": "0.8 J/m²"}}, "failed": {"a work of adhesion's change between two substrates": "an error in a change of 0.68 J/m², against a bar of 0.45 and 0.60 for predicting no change"}}, "warnings": ["A barrier below about 1 eV may be no barrier at all, since r²SCAN's Fermi level stops near its own conduction edge, which lies up to 0.8 eV below HSE06's."], "work_of_adhesion_J_per_m2": 1.66, "work_to_part_J_per_m2": 1.66, "work_to_part_before_sides_relax_J_per_m2": 2.48, "work_to_part_by_PET_MAD_J_per_m2": 1.04, "contact_angle_degrees": 102, "metal_surface_energy_J_per_m2": 2.1, "ceramic_surface_energy_mean_of_both_faces_J_per_m2": 1.61, "first_layer_above_highest_ceramic_atom_angstrom": 1.82, "first_layer_to_nearest_ceramic_atom": {"Pt–O": {"least_angstrom": 2.0, "mean_angstrom": 2.78}, "Pt–Sn": {"least_angstrom": 2.71, "mean_angstrom": 3.32}}, "in_the_top_angstrom_of_a_cell_of_the_bare_face": "1 O", "area_angstrom2": 64.4, "film_principal_strains": [0.0131, -0.0477], "angle_as_laid_between_film_shortest_in_plane_bond_and_face_shortest_repeat_degrees": 14.7, "k_mesh": [4, 3, 1], "electron_barrier_with_HSE06_edges_eV": 0.52, "ceramic_HSE06_gap_on_its_mesh_eV": 2.92, "barrier_range_over_the_middle_atoms_eV": 1.33, "barrier_definition": "The bulk's HSE06 conduction edge, lined up on the electrostatic potential at the slab's middle atoms, less the slab's r²SCAN+rVV10 Fermi level. The range is the span of those atoms' line-ups. That span is between single sites of a thin, relaxed slab, and isn't the mean's error. In 173 test designs the innermost atoms alone moved the mean by at most about 0.25 eV.", "bulk_HSE06_and_r2SCAN_edges_seconds_on_16_CPUs": 33, "structure_relaxed_by_PET_MAD": {"cell_angstrom": [[-6.712, 3.197, 0.0], [-6.712, -6.395, 0.0], [0.0, 0.0, 29.123]], "elements": ["O", "O", "O", "Sn", "Sn", "Sn", "Sn", "Sn", "Sn", "O", "O", "O", "O", "O", "O", "O", "O", "O", "O", "O", "O", "Sn", "Sn", "Sn", "Sn", "Sn", "Sn", "O", "O", "O", "O", "O", "O", "O", "O", "O", "O", "O", "O", "Sn", "Sn", "Sn", "Sn", "Sn", "Sn", "O", "O", "O", "O", "O", "O", "O", "O", "O", "Pt", "Pt", "Pt", "Pt", "Pt", "Pt", "Pt", "Pt", "Pt", "Pt", "Pt", "Pt", "Pt", "Pt", "Pt", "Pt", "Pt", "Pt", "Pt", "Pt", "Pt", "Pt", "Pt", "Pt", "Pt", "Pt", "Pt", "Pt", "Pt", "Pt", "Pt", "Pt", "Pt", "Pt", "Pt", "Pt", "Pt", "Pt", "Pt", "Pt"], "positions_angstrom": [[-10.069, -3.197, 5.5], [-3.357, -0.0, 5.5], [-3.357, -3.197, 5.5], [-6.712, -3.198, 6.886], [-0.0, -0.0, 6.886], [-6.712, -0.0, 6.886], [-10.068, -1.599, 6.672], [-3.356, 1.599, 6.672], [-3.356, -1.599, 6.672], [-5.468, -4.796, 6.657], [-5.468, 1.598, 6.657], [-5.468, -1.599, 6.657], [-7.956, -1.599, 6.657], [-7.956, -4.796, 6.657], [-7.956, 1.598, 6.657], [-10.067, -3.198, 8.12], [-3.355, -0.0, 8.12], [-10.067, -0.0, 8.12], [-6.712, -3.197, 8.879], [-0.0, -0.0, 8.879], [-6.712, -0.0, 8.879], [-10.068, -3.197, 10.178], [-3.356, 0.0, 10.178], [-3.356, -3.197, 10.178], [-6.712, -1.599, 10.178], [-6.712, -4.796, 10.178], [-6.712, 1.599, 10.178], [-8.764, -1.599, 10.178], [-8.764, -4.796, 10.178], [-2.052, -1.599, 10.178], [-11.371, -1.599, 10.178], [-4.66, 1.599, 10.178], [-4.66, -1.599, 10.178], [-6.713, -3.198, 11.512], [-0.002, -0.009, 11.519], [-6.705, 0.01, 11.52], [-10.1, -3.166, 12.221], [-3.357, 0.003, 12.202], [-3.327, -3.226, 12.218], [-6.718, -3.196, 13.6], [-0.045, 0.017, 13.606], [-6.661, -0.015, 13.612], [-10.067, -1.595, 13.541], [-3.366, 1.612, 13.451], [-3.343, -1.609, 13.445], [-5.404, -4.815, 13.572], [-5.418, 1.638, 13.603], [-5.393, -1.624, 13.418], [-8.019, -1.572, 13.554], [-8.03, -4.778, 13.413], [-8.0, 1.567, 13.595], [-9.976, -3.249, 14.79], [-3.367, -0.002, 14.71], [-3.403, -3.134, 14.794], [-14.764, -5.124, 16.773], [-17.562, -5.77, 16.652], [-18.221, -8.307, 16.826], [-19.583, -3.788, 16.343], [-20.172, -6.404, 16.344], [-14.017, -2.627, 16.343], [-22.124, -4.49, 16.816], [-22.818, -7.027, 16.688], [-16.792, -3.206, 16.716], [-18.841, -1.293, 16.766], [-13.638, -3.973, 19.062], [-16.312, -4.624, 19.048], [-16.969, -7.198, 19.09], [-18.3, -2.739, 19.018], [-18.945, -5.283, 18.862], [-19.686, -7.809, 19.025], [-20.952, -3.369, 19.073], [-21.623, -5.926, 19.039], [-15.616, -2.058, 18.914], [-24.355, -6.567, 19.096], [-12.474, -2.905, 21.356], [-15.158, -3.544, 21.356], [-15.83, -6.102, 21.356], [-17.172, -1.626, 21.356], [-17.843, -4.184, 21.356], [-18.514, -6.742, 21.356], [-19.857, -2.265, 21.356], [-20.528, -4.823, 21.356], [-21.199, -7.381, 21.356], [-23.213, -5.462, 21.356], [-14.711, -5.036, 23.623], [-17.396, -5.676, 23.623], [-18.067, -8.234, 23.623], [-19.409, -3.757, 23.623], [-20.08, -6.315, 23.623], [-14.04, -2.478, 23.623], [-22.094, -4.397, 23.623], [-22.765, -6.955, 23.623], [-16.725, -3.118, 23.623], [-18.738, -1.199, 23.623]]}, "structure_relaxed_by_DFT": {"cell_angstrom": [[-6.712, 3.197, 0.0], [-6.712, -6.395, 0.0], [0.0, 0.0, 29.123]], "elements": ["O", "O", "O", "Sn", "Sn", "Sn", "Sn", "Sn", "Sn", "O", "O", "O", "O", "O", "O", "O", "O", "O", "O", "O", "O", "Sn", "Sn", "Sn", "Sn", "Sn", "Sn", "O", "O", "O", "O", "O", "O", "O", "O", "O", "O", "O", "O", "Sn", "Sn", "Sn", "Sn", "Sn", "Sn", "O", "O", "O", "O", "O", "O", "O", "O", "O", "Pt", "Pt", "Pt", "Pt", "Pt", "Pt", "Pt", "Pt", "Pt", "Pt", "Pt", "Pt", "Pt", "Pt", "Pt", "Pt", "Pt", "Pt", "Pt", "Pt", "Pt", "Pt", "Pt", "Pt", "Pt", "Pt", "Pt", "Pt", "Pt", "Pt", "Pt", "Pt", "Pt", "Pt", "Pt", "Pt", "Pt", "Pt", "Pt", "Pt"], "positions_angstrom": [[-10.069, -3.197, 5.5], [-3.357, 0.0, 5.5], [-3.357, -3.197, 5.5], [-6.712, -3.198, 6.886], [-0.0, -0.0, 6.886], [-6.712, -0.0, 6.886], [-10.068, -1.599, 6.672], [-3.356, 1.599, 6.672], [-3.356, -1.599, 6.672], [-5.468, -4.796, 6.657], [-5.468, 1.598, 6.657], [-5.468, -1.599, 6.657], [-7.956, -1.599, 6.657], [-7.956, -4.796, 6.657], [-7.956, 1.598, 6.657], [-10.067, -3.198, 8.12], [-3.355, -0.0, 8.12], [-10.067, -0.0, 8.12], [-6.712, -3.197, 8.879], [-0.0, 0.0, 8.879], [-6.712, 0.0, 8.879], [-10.068, -3.197, 10.178], [-3.356, 0.0, 10.178], [-3.356, -3.197, 10.178], [-6.712, -1.599, 10.178], [-6.712, -4.796, 10.178], [-6.712, 1.599, 10.178], [-8.764, -1.599, 10.178], [-8.764, -4.796, 10.178], [-2.052, -1.599, 10.178], [-11.371, -1.599, 10.178], [-4.66, 1.599, 10.178], [-4.66, -1.599, 10.178], [-6.718, -3.199, 11.496], [-0.006, -0.01, 11.506], [-6.711, 0.009, 11.508], [-10.116, -3.168, 12.203], [-3.372, -0.002, 12.183], [-3.345, -3.228, 12.2], [-6.74, -3.199, 13.601], [-0.067, 0.016, 13.611], [-6.683, -0.019, 13.617], [-10.089, -1.597, 13.526], [-3.386, 1.609, 13.432], [-3.366, -1.614, 13.432], [-5.42, -4.818, 13.567], [-5.436, 1.634, 13.598], [-5.411, -1.628, 13.409], [-8.046, -1.574, 13.543], [-8.055, -4.78, 13.389], [-8.026, 1.565, 13.586], [-10.023, -3.25, 14.766], [-3.394, -0.005, 14.678], [-3.411, -3.144, 14.774], [-14.811, -5.121, 16.744], [-17.621, -5.766, 16.624], [-18.263, -8.301, 16.761], [-19.617, -3.788, 16.314], [-20.218, -6.408, 16.309], [-14.058, -2.633, 16.303], [-22.155, -4.48, 16.768], [-22.847, -7.024, 16.659], [-16.822, -3.205, 16.675], [-18.863, -1.295, 16.751], [-13.635, -3.955, 18.997], [-16.316, -4.635, 18.984], [-16.964, -7.195, 19.008], [-18.306, -2.738, 18.967], [-18.967, -5.277, 18.827], [-19.686, -7.807, 18.949], [-20.945, -3.353, 19.004], [-21.616, -5.917, 18.975], [-15.611, -2.062, 18.855], [-24.34, -6.561, 19.016], [-12.441, -2.907, 21.268], [-15.126, -3.547, 21.268], [-15.797, -6.104, 21.268], [-17.14, -1.628, 21.268], [-17.811, -4.186, 21.268], [-18.482, -6.744, 21.268], [-19.824, -2.268, 21.268], [-20.495, -4.826, 21.268], [-21.166, -7.384, 21.268], [-23.18, -5.465, 21.268], [-14.678, -5.039, 23.535], [-17.363, -5.678, 23.535], [-18.034, -8.236, 23.535], [-19.377, -3.76, 23.535], [-20.048, -6.318, 23.535], [-14.007, -2.481, 23.535], [-22.061, -4.399, 23.535], [-22.733, -6.957, 23.535], [-16.692, -3.12, 23.535], [-18.706, -1.202, 23.535]]}, "run_times": ["search of a film's placings with PET-MAD (94 atoms): 67 s on 16 vCPUs (AMD EPYC).", "r²SCAN+rVV10 relaxation of a slab, 5 runs (40 to 94 atoms): 35 to 251 s each on 16 vCPUs (AMD EPYC).", "r²SCAN+rVV10 levels of a slab (94 atoms): 83 s on 16 vCPUs (AMD EPYC)."]}